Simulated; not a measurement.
{"material": "amorphous As₄₀Se₄₀Te₂₀", "nominal_atomic_percent": {"As": 40.0, "Se": 40.0, "Te": 20.0}, "how_its_cells_were_made": "A learned potential (a NEP) cooled 6 melts of about 100 atoms (starting temperature 1200 K) at 0.7 K/ps, under 0.3 GPa, and another, PET-MAD, annealed them. VASP, in r²SCAN+rVV10 without spin, then relaxed each glass's atoms and volume at 0 K. The melts were cooled under a load, which was chosen to bring six trial glasses near their measured densities. So fast a quench leaves more disorder than a real glass has, and the composition may really crystallise or unmix.", "cell": "Number 6 of 6. One cell's values scatter about the glass's.", "atoms_in_the_cell": {"As": 40, "Se": 40, "Te": 20}, "structure": {"method": "A learned potential's quench, last relaxed in r²SCAN+rVV10 by our DFT code.", "cubic_cell_side_angstrom": 14.476, "positions_angstrom": {"As": [[2.18, 5.64, 0.55], [9.71, 14.39, 5.01], [8.46, 2.95, 2.7], [13.25, 8.85, 13.94], [5.13, 8.01, 13.57], [4.3, 10.39, 6.02], [4.78, 11.56, 12.57], [8.28, 13.64, 11.26], [6.85, 1.12, 7.63], [8.12, 6.3, 1.66], [10.16, 10.71, 14.1], [8.35, 9.59, 2.94], [11.28, 0.9, 10.82], [4.13, 10.56, 9.34], [8.48, 7.68, 5.96], [1.77, 8.19, 7.31], [13.77, 0.38, 6.24], [5.8, 0.49, 13.81], [1.16, 3.09, 3.93], [8.87, 1.56, 10.64], [8.67, 6.63, 10.2], [13.36, 4.58, 6.87], [7.61, 7.7, 13.94], [8.04, 11.61, 6.75], [10.05, 12.41, 8.08], [13.44, 12.18, 13.46], [5.79, 5.6, 7.01], [3.35, 5.7, 4.48], [1.6, 7.45, 13.38], [0.75, 10.76, 2.39], [5.54, 2.0, 5.67], [0.5, 0.68, 1.34], [1.06, 0.79, 9.34], [11.57, 1.73, 2.12], [10.46, 9.76, 10.65], [3.4, 1.29, 11.34], [1.76, 4.45, 11.64], [11.59, 2.18, 12.92], [2.74, 11.7, 7.6], [13.38, 3.34, 9.92]], "Se": [[11.34, 12.77, 6.05], [12.79, 14.14, 1.84], [10.85, 8.43, 14.02], [2.67, 8.84, 5.17], [11.05, 10.22, 8.37], [9.79, 9.36, 4.86], [0.81, 10.33, 7.81], [9.17, 1.06, 7.11], [6.3, 4.42, 9.07], [0.96, 5.55, 4.28], [7.83, 10.12, 14.15], [14.23, 5.42, 8.97], [3.28, 14.25, 9.5], [7.35, 9.65, 7.99], [10.65, 13.18, 11.65], [2.84, 10.72, 11.38], [5.78, 1.37, 11.55], [1.02, 11.87, 0.23], [13.8, 6.66, 13.13], [3.16, 3.33, 10.02], [4.55, 10.14, 0.04], [7.73, 13.54, 13.61], [9.36, 1.08, 1.38], [2.56, 6.68, 11.33], [11.13, 1.8, 4.52], [11.78, 6.47, 6.72], [6.9, 4.22, 1.32], [3.82, 8.31, 8.61], [3.89, 13.46, 13.77], [3.02, 3.88, 13.62], [3.47, 5.01, 6.83], [1.92, 0.14, 3.37], [8.67, 2.64, 12.75], [10.93, 7.37, 10.29], [11.92, 2.98, 8.02], [0.74, 8.4, 2.15], [14.47, 3.03, 1.82], [6.73, 4.06, 5.37], [11.85, 4.19, 11.62], [0.01, 13.78, 11.97]], "Te": [[1.27, 1.99, 7.04], [12.83, 9.75, 2.6], [10.37, 11.54, 2.21], [8.83, 4.55, 8.59], [4.34, 11.64, 3.69], [13.78, 13.52, 8.48], [6.52, 7.82, 4.34], [8.19, 5.26, 12.48], [6.13, 13.08, 7.83], [3.65, 3.39, 3.17], [10.17, 5.38, 5.1], [4.45, 6.76, 1.26], [11.85, 6.08, 2.99], [7.05, 11.91, 3.22], [7.76, 10.0, 10.49], [6.84, 1.03, 3.58], [13.62, 10.25, 11.66], [10.41, 5.14, 0.84], [0.69, 13.05, 4.92], [14.22, 1.61, 13.02]]}}, "density": {"method": "The volume that VASP's r²SCAN+rVV10 gave after the learned potential's quench.", "known_error": "It was about 4% under the measured density in 32 chalcogenide glasses and films.", "g_per_cm3": 4.77}, "thermal_conductivity": {"method": "Calculated by the harmonic theory of Allen and Feldman, in r²SCAN+rVV10 without spin, by our plane-wave PAW DFT code. That relaxed the cell's atoms again at its volume, to 0.003 eV/Å, and found its force constants by perturbation theory, at 300 eV and Γ. They were interpolated to 4×4×4 wavevectors, with the long-ranged forces of the Born charges. A mode's diffusivity sums its couplings to the others by the heat flux, and we gave that sum's delta function a Gaussian's standard deviation of 0.35 meV, which is four spacings of the lower half of the modes. The modes have Bose–Einstein statistics, and the structure is frozen at every temperature. Anharmonicity, the long free paths of sound waves, any electrons' heat and a film's interfaces are left out.", "known_error": "It usually reads low, and it failed its check on changes. For about 35 chalcogenide glasses and films at room temperature, it gave a median of about 0.75 of the measured value, and 0.6 to 1.15 for eight in ten. Most bulk selenides read about 0.7, as did Ge₂Sb₂Te₅, the best-measured film, while one laboratory's films and two Te-rich glasses mostly read high. It followed the changes among bulk Ge–Ga–Se glasses, but among like tellurides it did worse than assuming none. Other temperatures are unchecked, and many such glasses soften or crystallise below 600 K.", "at_300_k_w_per_m_k": 0.138, "along_x_y_and_z_at_300_k_w_per_m_k": [0.139, 0.147, 0.129], "by_temperature_w_per_m_k": {"100 K": 0.127, "150 K": 0.134, "200 K": 0.136, "250 K": 0.137, "300 K": 0.138, "400 K": 0.139, "500 K": 0.139, "600 K": 0.139}}, "dielectric_response": {"method": "Perturbation theory in r²SCAN+rVV10 by our DFT code, on one shifted k-point, with the ions' part from the harmonic modes at Γ. One soft mode can dominate that part in a cell.", "known_error": "These weren't checked against measurements, and defect levels in a quenched cell's gap can inflate them. In 99 chalcogenide cells the electronic constant was a median 6% above that of a method in VASP, and the static one 9%. In this cell, the program warned that the k-points may be too few for this response.", "electronic_dielectric_constant": 10.2, "static_dielectric_constant": 16.0, "mean_born_charges_e": {"As": 1.5, "Se": -1.22, "Te": -0.56}}, "run_times": ["r²SCAN+rVV10 relaxation, perturbation theory with a field and Allen–Feldman sums in our DFT code (100 atoms): 1,159 s on 16 vCPUs (AMD EPYC)."]}